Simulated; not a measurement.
{"formula": "Fe2TiO4", "space_group": "Imma", "property": "relaxed structure and ground state", "method": {"name": "r²SCAN", "program": "VASP 6.6.1", "in_general": "The crystal is relaxed with density functional theory in VASP, a plane-wave PAW code, using r²SCAN, a meta-GGA functional, with spin. DFT starts from a learned potential's guess (PET-MAD or PET-OMat) where that lies near the starting structure, and from the starting structure too where the guess goes far. A few collinear magnetic orders are tried wherever a moment survives, and the relaxation keeps the starting symmetry unless such an order lowers it. All this is at 0 K, for perfectly ordered crystals, without zero-point energy, spin–orbit coupling, a Hubbard U or long-range dispersion forces. VASP gives the energies, forces and stresses, and our own optimiser moves the atoms and the cell, with the stress corrected for the finite cutoff.", "caveats": ["In our tests r²SCAN made most magnetic metals' net moments too large, a few by over half. A weak moment can be several times too large, and even a large one may not be real.", "The ground state's runs didn't search the filling of the open d or f shell, so a state of lower energy, perhaps with a gap, may have been missed.", "The real crystal is a cubic inverse spinel, with Ti and Fe mixed on the octahedral sites. This is an ordered model of it, in Imma, whose a and b axes lie at 45° to the cube's."]}, "notes": ["In our tests r²SCAN made most magnetic metals' net moments too large, a few by over half. A weak moment can be several times too large, and even a large one may not be real."], "values": {"volume_Å3_per_atom": 10.81, "density_g_per_cm3": 4.91, "formation_energy_eV_per_atom": -2.169, "cohesive_energy_eV_per_atom": 5.77, "band_gap_eV": 0.0, "magnetic_order": "ferrimagnetic", "net_spin_moment_μB_per_formula_unit": 0.59, "largest_atomic_spin_moment_μB": 3.57}, "structure": {"cell": {"a": 5.848, "b": 5.926, "c": 8.731}, "sites": [["Fe", "4c", 0.25, 0.25, 0.25], ["Fe", "4e", 0, 0.25, 0.6325], ["Ti", "4a", 0, 0, 0], ["O", "8h", 0, 0.0053, 0.2243], ["O", "8i", 0.2351, 0.25, 0.0092]], "relaxed_in": "r²SCAN", "starting_structure": "a guess, made by putting its elements into the structure of NiFe2O4 from the Materials Project", "before_relaxation": {"space_group": "Imma", "cell": {"a": 6.054, "b": 6.057, "c": 8.507}, "sites": [["Fe", "4c", 0.25, 0.25, 0.25], ["Fe", "4e", 0, 0.25, 0.6225], ["Ti", "4a", 0, 0, 0], ["O", "8h", 0, 0.0135, 0.2477], ["O", "8i", 0.2404, 0.25, 0.0084]]}}, "notes_on_the_results": {"notes": ["Relaxed Fe₂TiO₄: space group Imma, 14 atoms in the primitive cell, 10.81 Å³ per atom, 4.91 g/cm³", "Neighbours: Fe1 has 6 O (4 at 2.07 and 2 at 2.10 Å) [FeO₆ octahedron, angles 82 to 98°]. Fe2 has 4 O (2 at 1.96 and 2 at 1.98 Å) [FeO₄ tetrahedron, angles 101 to 113°]. Ti has 6 O (2 at 1.96 and 4 at 2.02 Å) [TiO₆ octahedron, angles 86 to 94°]. O1 has 1 Ti at 1.96 Å and 3 Fe (1 at 1.96 and 2 at 2.07 Å). O2 has 2 Fe at 1.98 and 2.10 Å and 2 Ti at 2.02 Å. The shortest Fe–Fe distance is 2.92 Å, Ti–Ti 2.96 Å and Fe–Ti 3.02 Å.", "DFT ends in this structure both from the starting structure and from a learned potential's guess.", "Formation energy: −2.169 eV per atom, from ferromagnetic bcc Fe (space group Im-3m), ω-Ti (space group P6/mmm, lower in r²SCAN than its usual form) and O₂ molecules.", "Cohesive energy: 5.77 eV per atom, from free atoms. The elements' own are Fe 4.66, Ti 4.67, O 2.81. These all leave out spin–orbit coupling, which usually lowers a free atom's energy more than a bound one's, and so would probably lower the crystal's cohesive energy by up to about 0.02 eV per atom.", "Magnetism: undecided, since the runs disagree on how the lowest states rank. One has a net moment of 3.9 μB per formula unit, and the results here are for another, which is ferrimagnetic, with a net moment of 0.59 μB per formula unit (μ₀M = 0.091 T). Spins are parallel out to 2.92 Å, and opposed in all of the Fe1–Fe2 pairs at 3.46 Å and in none of the Fe2–Fe2 pairs at 3.57 Å. The moments within atomic spheres, whose radii are about 0.4 of each atom's shortest bond and so grow with it, are Fe1 3.57, Fe2 −3.22, Ti 0.19, O1 0.05 μB.", "This is the lowest state found from 13 collinear starts. On the structure relaxed from parallel spins, rougher runs with fewer k-points give the states these energies in meV per Fe, by the share of pairs that are opposed: all of Fe1–Fe1 at 2.96 Å, half of Fe1–Fe2 at 3.46 Å, half at 3.62 Å and none of Fe2–Fe2 at 3.62 Å, −14.1; all of Fe1–Fe1 at 2.96 Å, half of Fe1–Fe2 at 3.46 Å, half at 3.62 Å and all of Fe2–Fe2 at 3.62 Å, −11.0; none of Fe1–Fe1 at 2.96 Å, half of Fe1–Fe2 at 3.46 Å, all at 3.62 Å and all of Fe2–Fe2 at 3.62 Å, −6.2; parallel, 0; this order (none of Fe1–Fe1 at 2.96 Å, all of Fe1–Fe2 at 3.46 Å, all at 3.62 Å and none of Fe2–Fe2 at 3.62 Å), +4.9. With each relaxed and with the full k-points, this state lies 37 meV per Fe below parallel spins. The order that is lowest in the list was relaxed too, and ended clearly higher. The list leaves out further states, from −5.4 up.", "This order ends lower than in the list, after a relaxation that strains the crystal by up to 1.3% and shifts atoms by up to 0.06 Å.", "Band gap (r²SCAN): none, so it is a metal. The density of states at the Fermi level, averaged over about 0.1 eV, is 0.45 per eV per atom. Its spin polarisation is 22%, in favour of the majority spin."]}, "run_times": {"this_calculation": ["The learned potential PET-OMat, first guess at the structure, which DFT may not use (14 atoms): 14 s on 4 vCPUs (AMD EPYC).", "VASP, r²SCAN single point, 7 runs (14 atoms, light settings): from 6.1 min (3×3×3 k-mesh, spin-polarised) to 76 min (5×5×5 k-mesh, spin-polarised) on 4 vCPUs (AMD EPYC), summing to 3.0 h.", "VASP, r²SCAN single point, 11 runs (spin-polarised): from 6.8 min (14 atoms, 5×5×5 k-mesh, light settings) to 4.2 h (28 atoms, 64 k-points, light settings) on 16 vCPUs, summing to 9.2 h.", "The learned potential PET-OMat, finite-difference Hessian to precondition DFT's relaxation, 6 runs: from 8 s to 15 s (both of those: 14 atoms) on 4 vCPUs, summing to 59 s.", "VASP, r²SCAN relaxation, 6 runs (spin-polarised): from 20 min (14 atoms, 48 k-points, 9 steps) to 4.6 h (28 atoms, 72 k-points, 11 steps) on 16 vCPUs, summing to 8.4 h.", "VASP, r²SCAN single point with band energies (14 atoms, 300 k-points, bands at 153 k-points, spin-polarised): 39 min on 16 vCPUs (Intel Xeon).", "Together these used 304 vCPU-hours."]}}